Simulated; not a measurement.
{"material": "amorphous Ba₀.₇Nb₀.₃O₁.₄₅ on 4H-SiC", "family": "amorphous insulators on GaN and silicon carbide", "design": {"channel": "4H-SiC", "host": "Ba", "guest": "Nb", "share": 0.3, "nitrogen": 0}, "what": "one cell of amorphous Ba₀.₇Nb₀.₃O₁.₄₅", "formula": "Ba28Nb12O58", "method": "Quenched from the melt with the learned potential PET-MAD, which also gave the vibrations, and relaxed with its cell in r²SCAN (our DFT code). The gap with vibrations is from one snapshot, so its difference from the gap at rest is noisy. A gap is at Γ. It passes over one filled level for every 20 anions, and up to as many empty ones that are spread over fewer than ten atoms. Our DFT code is version 0.2.0, and VASP is version 6.6.1, in our patched build r10. PET-MAD gives forces in two ways, as the gradient of its energy and by a quicker direct prediction, which needn't agree with it. This cell was quenched with the gradient, and the glasses in the method's own check against measurements with the direct forces. The optical permittivity is from r²SCAN in VASP.", "check_against_measurements": {"summary": "Barriers for holes were compared with 18 photoemission values from three groups, mostly of simple oxides on GaN. A change of insulator within one group's values was 0.63 eV off, against 1.03 eV for predicting no change, but among the metal oxides alone it was hardly better than predicting no change. Barriers for electrons failed the same check (1.6 eV off, no better than no change), and oxynitrides, the interface's own dipole and the other properties are unchecked.", "properties": {"barrier for holes": {"bar": "missed, with an error in a change of 0.63 eV, where 0.5 was allowed and predicting no change gives 1.03", "least_change_taken_as_resolved": "0.65 eV"}}, "failed": {"barrier for electrons": "an error in a change of 1.63 eV, against a bar of 0.50 and 1.60 for predicting no change"}}, "known_limit": "Against 12 measured cases on GaN and SiC, ten of this method's conduction edges were within about 0.8 eV, as often high as low. MgO's was about 3 eV too low, and that of an oxide of Al and Ti 1.5 eV too high. So a change in the barrier for electrons between insulators was no better than predicting none.", "caveats": ["By our own rule, a cell is partly crystallised if its cations' strongest Bragg peak is over half a perfect crystal's. Glassy ones have 0.15 to 0.4 of it, and some lie between.", "The hybrid's gaps of these glasses can miss those of real films by about 2 eV either way. Silica's is 9.9 eV against a measured 8.9 (Afanas'ev and Stesmans, 2000), and MgO's barriers on GaN are 2.3 eV for holes and 0.1 for electrons, against a measured 1.2 and 2.8 (Supardan and colleagues, 2019)."], "quench_ps": 13.8, "partly_crystallised": false, "density_g_cm3": 4.31, "optical_permittivity_zz": 3.028, "gap_ev": {"r2scan": 2.83, "hse06": 3.629, "dielectric_dependent_pbe0": 4.983, "dielectric_dependent_pbe0_with_vibrations": 4.894}, "cations": {"Ba": {"anions_around": 5.929, "median_bond_angstrom": 2.753}, "Nb": {"anions_around": 4.25, "median_bond_angstrom": 1.858}}, "largest_force_left_ev_angstrom": 0.034, "structure_from_learned_potential": {"lattice_angstrom": [[13.197, 0.0, 0.0], [0.0, 13.197, 0.0], [0.0, 0.0, 13.197]], "sites_fractional": [["O", 0.7967, 0.0548, 0.7464], ["Nb", 0.3468, 0.8831, 0.5338], ["O", 0.9467, 0.869, 0.1927], ["O", 0.0115, 0.836, 0.4304], ["Ba", 0.3548, 0.4831, 0.8457], ["Nb", 0.8783, 0.8156, 0.4754], ["O", 0.6393, 0.205, 0.822], ["Ba", 0.6651, 0.4154, 0.7596], ["O", 0.7614, 0.2385, 0.6354], ["O", 0.3214, 0.3329, 0.9805], ["Ba", 0.9087, 0.2029, 0.0351], ["O", 0.0907, 0.2172, 0.0936], ["Nb", 0.8696, 0.8707, 0.0767], ["O", 0.2281, 0.5937, 0.0546], ["O", 0.1992, 0.7309, 0.2413], ["Ba", 0.6335, 0.6127, 0.5401], ["Ba", 0.0952, 0.8438, 0.6262], ["Ba", 0.9462, 0.1675, 0.6938], ["O", 0.76, 0.408, 0.3496], ["Ba", 0.2444, 0.412, 0.121], ["O", 0.2997, 0.8839, 0.6664], ["O", 0.9792, 0.5205, 0.8685], ["Nb", 0.4508, 0.3933, 0.6016], ["Ba", 0.5813, 0.4698, 0.2712], ["O", 0.6021, 0.3323, 0.1075], ["O", 0.9169, 0.7742, 0.9859], ["O", 0.7751, 0.5216, 0.6359], ["O", 0.2343, 0.5108, 0.4217], ["O", 0.6565, 0.5507, 0.1014], ["Nb", 0.6047, 0.6909, 0.7953], ["Nb", 0.6404, 0.4324, 0.0212], ["O", 0.8608, 0.677, 0.4585], ["Ba", 0.848, 0.5865, 0.0053], ["O", 0.3825, 0.013, 0.5007], ["O", 0.5527, 0.1029, 0.3796], ["O", 0.4699, 0.3403, 0.7326], ["O", 0.8722, 0.5577, 0.2055], ["O", 0.1616, 0.3929, 0.8151], ["O", 0.0752, 0.0411, 0.6108], ["Nb", 0.3465, 0.4332, 0.363], ["Ba", 0.8406, 0.8659, 0.8036], ["Ba", 0.1569, 0.4012, 0.5652], ["Ba", 0.3925, 0.1342, 0.6765], ["O", 0.2302, 0.198, 0.5626], ["O", 0.7403, 0.817, 0.1081], ["O", 0.4016, 0.729, 0.1433], ["Nb", 0.2638, 0.7147, 0.1164], ["O", 0.4588, 0.3377, 0.342], ["Ba", 0.077, 0.2492, 0.2755], ["Ba", 0.6003, 0.9586, 0.4746], ["O", 0.6835, 0.7616, 0.7058], ["O", 0.2472, 0.8226, 0.4554], ["O", 0.8839, 0.8444, 0.6104], ["O", 0.9799, 0.4387, 0.3687], ["O", 0.352, 0.1126, 0.8607], ["O", 0.5356, 0.5919, 0.7226], ["O", 0.9868, 0.3874, 0.6803], ["Ba", 0.4072, 0.6886, 0.3464], ["Ba", 0.6172, 0.2552, 0.4434], ["O", 0.0981, 0.6168, 0.5789], ["O", 0.7629, 0.4055, 0.958], ["O", 0.4598, 0.8007, 0.5147], ["Ba", 0.8465, 0.3918, 0.5345], ["O", 0.5407, 0.4411, 0.9237], ["O", 0.2717, 0.6788, 0.8023], ["Nb", 0.6905, 0.1406, 0.7117], ["O", 0.4308, 0.4992, 0.4701], ["Ba", 0.4786, 0.2312, 0.9418], ["Nb", 0.1231, 0.1281, 0.5111], ["O", 0.2238, 0.8118, 0.0242], ["Nb", 0.0243, 0.3967, 0.8155], ["O", 0.3727, 0.5118, 0.2499], ["O", 0.8687, 0.9952, 0.0122], ["O", 0.3253, 0.4581, 0.6469], ["Ba", 0.929, 0.6266, 0.6712], ["O", 0.1489, 0.0825, 0.378], ["Ba", 0.576, 0.7246, 0.0565], ["O", 0.0236, 0.227, 0.5058], ["Ba", 0.1058, 0.6864, 0.9], ["O", 0.9068, 0.3268, 0.1905], ["O", 0.7706, 0.873, 0.4063], ["O", 0.4264, 0.2745, 0.5344], ["O", 0.9865, 0.2682, 0.8654], ["O", 0.59, 0.4158, 0.5723], ["Ba", 0.1123, 0.9033, 0.2862], ["Ba", 0.2905, 0.6408, 0.6172], ["Ba", 0.3406, 0.8475, 0.8564], ["Ba", 0.7578, 0.7125, 0.277], ["O", 0.5197, 0.7739, 0.8744], ["Ba", 0.1966, 0.2045, 0.9251], ["O", 0.6901, 0.6361, 0.8932], ["O", 0.5935, 0.6524, 0.3361], ["O", 0.5905, 0.0842, 0.6311], ["Nb", 0.8767, 0.4349, 0.2732], ["Ba", 0.3731, 0.1618, 0.368], ["O", 0.0056, 0.7806, 0.7743], ["Ba", 0.0812, 0.6264, 0.3914], ["O", 0.2518, 0.329, 0.3164]]}, "structure_after_r2scan": {"lattice_angstrom": [[13.237, 0.301, -0.099], [0.301, 12.63, -0.439], [-0.099, -0.439, 13.591]], "sites_fractional": [["O", 0.8141, 0.0594, 0.7547], ["Nb", 0.3347, 0.8754, 0.533], ["O", 0.9504, 0.9317, 0.1858], ["O", 0.9946, 0.8042, 0.4277], ["Ba", 0.3485, 0.5078, 0.8653], ["Nb", 0.8691, 0.771, 0.4753], ["O", 0.6768, 0.2231, 0.845], ["Ba", 0.6769, 0.4258, 0.7455], ["O", 0.7539, 0.2296, 0.6387], ["O", 0.3393, 0.3424, 0.9718], ["Ba", 0.826, 0.2182, 0.9909], ["O", 0.1639, 0.2633, 0.1036], ["Nb", 0.8653, 0.8943, 0.0831], ["O", 0.2592, 0.6034, 0.0378], ["O", 0.2127, 0.7374, 0.2255], ["Ba", 0.608, 0.5996, 0.5347], ["Ba", 0.081, 0.834, 0.6239], ["Ba", 0.9451, 0.1762, 0.6819], ["O", 0.768, 0.3945, 0.3326], ["Ba", 0.272, 0.4143, 0.1298], ["O", 0.2849, 0.8939, 0.6591], ["O", 0.9815, 0.5346, 0.8793], ["Nb", 0.4431, 0.3871, 0.6095], ["Ba", 0.5774, 0.4423, 0.2546], ["O", 0.6249, 0.3306, 0.0751], ["O", 0.9304, 0.7959, 0.996], ["O", 0.773, 0.526, 0.6239], ["O", 0.2345, 0.4835, 0.449], ["O", 0.6439, 0.5727, 0.0876], ["Nb", 0.6003, 0.7211, 0.7858], ["Nb", 0.6423, 0.4476, 0.0044], ["O", 0.864, 0.6279, 0.4352], ["Ba", 0.845, 0.6129, 0.0063], ["O", 0.3831, 0.0017, 0.5006], ["O", 0.5727, 0.091, 0.4272], ["O", 0.4739, 0.3044, 0.7192], ["O", 0.8563, 0.5358, 0.1814], ["O", 0.159, 0.3896, 0.8171], ["O", 0.0373, 0.0277, 0.5621], ["Nb", 0.3559, 0.4142, 0.3896], ["Ba", 0.8339, 0.8702, 0.8156], ["Ba", 0.1694, 0.3894, 0.5983], ["Ba", 0.3818, 0.1256, 0.6744], ["O", 0.1992, 0.175, 0.6004], ["O", 0.7566, 0.8121, 0.1192], ["O", 0.4177, 0.7447, 0.144], ["Nb", 0.2818, 0.7313, 0.1069], ["O", 0.4854, 0.328, 0.3655], ["Ba", 0.0961, 0.2399, 0.2584], ["Ba", 0.6017, 0.9335, 0.5212], ["O", 0.6449, 0.7999, 0.6896], ["O", 0.2359, 0.8134, 0.4529], ["O", 0.8729, 0.7983, 0.6092], ["O", 0.9893, 0.4228, 0.3269], ["O", 0.3509, 0.0943, 0.8524], ["O", 0.5457, 0.6011, 0.7259], ["O", 0.9803, 0.3921, 0.6935], ["Ba", 0.4041, 0.6905, 0.3365], ["Ba", 0.6539, 0.2497, 0.4541], ["O", 0.0794, 0.6086, 0.5797], ["O", 0.7661, 0.4287, 0.9428], ["O", 0.4454, 0.7794, 0.5244], ["Ba", 0.8787, 0.4258, 0.5053], ["O", 0.5447, 0.4548, 0.9086], ["O", 0.2609, 0.6947, 0.796], ["Nb", 0.6987, 0.1423, 0.7287], ["O", 0.4261, 0.5032, 0.5031], ["Ba", 0.4848, 0.2326, 0.9133], ["Nb", 0.1111, 0.1263, 0.5039], ["O", 0.2382, 0.8339, 0.0241], ["Nb", 0.022, 0.3996, 0.8249], ["O", 0.3795, 0.4991, 0.2843], ["O", 0.8229, 0.0051, 0.0071], ["O", 0.3356, 0.4656, 0.6786], ["Ba", 0.9273, 0.619, 0.6945], ["O", 0.1619, 0.0805, 0.3792], ["Ba", 0.5793, 0.7623, 0.045], ["O", 0.0225, 0.2436, 0.4973], ["Ba", 0.1095, 0.7095, 0.9043], ["O", 0.8984, 0.2943, 0.1627], ["O", 0.7553, 0.8342, 0.4199], ["O", 0.3694, 0.2947, 0.5269], ["O", 0.9796, 0.2717, 0.8693], ["O", 0.5824, 0.3975, 0.5794], ["Ba", 0.0996, 0.8947, 0.3052], ["Ba", 0.2928, 0.6398, 0.6174], ["Ba", 0.3302, 0.8825, 0.8517], ["Ba", 0.7372, 0.6866, 0.2716], ["O", 0.509, 0.7955, 0.8731], ["Ba", 0.2023, 0.2127, 0.931], ["O", 0.7103, 0.6928, 0.8715], ["O", 0.5846, 0.6258, 0.3403], ["O", 0.5908, 0.0671, 0.6817], ["Nb", 0.8752, 0.4122, 0.2463], ["Ba", 0.3981, 0.1434, 0.3718], ["O", 0.0036, 0.7985, 0.7805], ["Ba", 0.0873, 0.6016, 0.3975], ["O", 0.2786, 0.309, 0.3212]]}, "run_times": ["r²SCAN and HSE06 on the channel's crystal in our DFT code (8 atoms): 8 s on 16 vCPUs (Intel Xeon).", "melt and quench of the insulator on the channel with PET-MAD, 10 runs (263 atoms): 698 to 8,855 s each on 16 vCPUs (AMD EPYC, Intel Xeon).", "r²SCAN relaxation of the stack in our DFT code, 10 runs (359 atoms): 239 to 1,002 s each on 16 vCPUs (AMD EPYC, Intel Xeon).", "melt, quench and vibrations of the glass with PET-MAD, on its energy's gradient, 6 runs (98 atoms): 3,150 to 3,207 s each on 4 vCPUs (AMD EPYC).", "r²SCAN relaxation of the glass in our DFT code, 6 runs (98 atoms): 204 to 1,724 s each on 16 vCPUs (AMD EPYC, Intel Xeon).", "levels of the glass in our DFT code, once with HSE06 and twice with dielectric-dependent PBE0, 6 runs (98 atoms): 315 to 593 s each on 16 vCPUs (AMD EPYC)."]}